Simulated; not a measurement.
{"formula": "ZrPdCu2", "space_group": "Pmmn", "property": "plasma frequency and Fermi velocity", "method": {"name": "r²SCAN", "program": "The DFT code and BoltzTraP2 26.3.1", "known_error": "In our tests on 28 metals, its plasma frequencies missed the measured ones by 13% in the median and were mostly too high, most of all in the magnets Fe and FeSn, at 1.7 and 2.6 times the measured."}, "notes": ["BoltzTraP2 interpolated the bands from 728 irreducible k-points. The sums over the Fermi surface are at 300 K, without spin–orbit coupling. The plasma frequency is Drude's, unscreened. All electrons are taken to have one mean free path λ, which isn't calculated. Correlations that make electrons heavier are left out."], "values": {"plasma_frequency_eV": 3.82, "rms_fermi_velocity_1e5_m_per_s": 4.27, "resistivity_times_mean_free_path_1e-16_ohm_m2": 16.2, "lowest_plasma_frequency_eV": 2.93, "highest_plasma_frequency_eV": 4.99, "resistivity_times_mean_free_path_along_best_axis_1e-16_ohm_m2": 9.86, "resistivity_times_mean_free_path_along_worst_axis_1e-16_ohm_m2": 27.1}, "structure": {"origin_choice": 2, "cell": {"a": 4.591, "b": 5.438, "c": 4.77}, "sites": [["Zr", "2a", 0.25, 0.25, 0.1499], ["Pd", "2b", 0.25, 0.75, 0.1746], ["Cu", "4e", 0.25, 0.5067, 0.6509]], "relaxed_in": "r²SCAN", "starting_structure": "a calculated one from the Alexandria database"}, "ground_state": {"method": "r²SCAN", "program": "dft", "energy_above_hull_meV_per_atom": 51, "magnetic_order": "none"}, "notes_on_the_results": {"notes": ["The plasma frequency is 4.99 eV along b, 3.21 along c and 2.93 along a, with a root mean square of 3.82. On their own k-mesh, these sums have 0.46 states per eV and atom at the Fermi level.", "The resistivity times λ is 9.86 × 10⁻¹⁶ Ω m² along b, 21.3 along c and 27.1 along a, with a harmonic mean of 16.2."]}, "run_times": {"this_property": ["r²SCAN single point with band energies (8 atoms, 360 k-points, bands at 112 k-points): 20 s on 4 vCPUs (AMD EPYC).", "r²SCAN single point with band energies, 4 runs (8 atoms, 360 k-points): from 9 s (bands at 300 k-points) to 16 s (bands at 320 k-points) on 16 vCPUs (AMD EPYC), summing to 55 s.", "BoltzTraP2, band interpolation and Boltzmann transport, 3 runs (8 atoms, 4 bands): from 5 s (112 irreducible k-points) to 7 s (728 irreducible k-points) on 4 vCPUs (AMD EPYC), summing to 17 s.", "Together these used 17 vCPU-minutes."]}}